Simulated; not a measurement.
{"formula": "Ti5Ta5Si6", "space_group": "Amm2", "property": "optical response and colour of a metal", "method": {"name": "r²SCAN", "program": "dft", "known_error": "In our tests on 21 metals, its reflectance near 633 nm missed the measured one by 4 percentage points in the median, but by 19 to 28 in copper, TiN and AuAl₂, and in an earlier test by 38 in VN."}, "notes": ["The spectrum is that of independent particles, without local fields or spin–orbit coupling. The free electrons' damping isn't calculated, but taken as 0.1 eV. The transitions between bands are smeared by 0.1 eV, and their lifetimes, which would smooth peaks and dips, are left out.", "A reflectance is a flat surface's at normal incidence, and the colour is that of its mirror reflection in daylight. They and ε are means over polarisations. The film is free-standing and has that mean ε, and the sunlight is AM1.5G. The sphere is far smaller than the wavelength, and a value for a range is a mean over photon energy.", "The lowest plasmon is taken as the first energy at which ε₁ rises through zero with an ε₂ under 2, or under 5 if that zero is sharp. The strongest peak of energy loss can lie far higher. Over 8 eV ε₁ often grazes zero, so the plasmon can be many eV wide, and another zero could have counted. Its energy hasn't been tested against measurement."], "values": {"unscreened_plasma_energy_of_free_electrons_eV": 2.42, "least_unscreened_plasma_energy_over_polarisations_eV": 1.74, "polarisation_of_plasmon_and_onset": "along a", "lowest_plasmon_eV": 19.93, "interband_onset_eV": null, "reflectance_percent": {"450 nm": 51, "550 nm": 54, "633 nm": 54, "650 nm": 53}, "permittivity_at_633_nm": {"ε1": 7.9, "ε2": 25}, "interband_ε2": {"0.5 eV": 76, "0.75 eV": 43, "1 eV": 31, "1.25 eV": 25, "1.5 eV": 23, "2 eV": 25, "3 eV": 14, "5 eV": 9.7}, "colour_CIELAB": {"L*": 78, "a*": -2, "b*": 3, "C*": 4}, "sunlight_absorbed_by_an_opaque_piece_percent": 45, "daylight_through_a_10_nm_film_percent": 19, "width_of_hyperbolic_range_eV": 0.0, "absorption_of_a_small_sphere_in_water_um2_per_um3": {"400 to 700 nm": 13, "700 to 1350 nm": 4.9}, "mean_interband_ε2_from_800_to_2500_nm": 36}, "structure": {"cell": {"a": 5.064, "b": 13.168, "c": 7.365}, "sites": [["Ti", "2a", 0, 0, 0], ["Ti", "8f", 0.2487, 0.166, 0.2707], ["Ta", "2b", 0.5, 0, 0.5547], ["Ta", "4d", 0, 0.128, 0.6395], ["Ta", "4e", 0.5, 0.1228, 0.8917], ["Si", "2a", 0, 0, 0.3684], ["Si", "2b", 0.5, 0, 0.1724], ["Si", "4d", 0, 0.1964, 0.9673], ["Si", "4e", 0.5, 0.2014, 0.5695]], "relaxed_in": "r²SCAN", "starting_structure": "a calculated one from the Alexandria database"}, "ground_state": {"method": "r²SCAN", "program": "dft", "energy_above_hull_meV_per_atom": 34, "magnetic_order": "none"}, "notes_on_the_results": {"notes": ["The free electrons' plasma energy is 2.42 eV (3.3 along a, 1.7 along b and 1.9 along c). The plasmon is given for light polarised along a, where the crystal conducts best. That polarisation's ε₁ first rises through zero at 1.23 eV, but with an ε₂ of 25 that is too damped to count as a plasmon. The lowest zero that is sharp, or has little loss, is the plasmon at 19.93 eV.", "For light polarised along a, the ε₂ of the transitions between bands is already over 1 at 0.3 eV, the lowest energy that is looked at, so no onset is given. A clear window, in which it stays under 1 just above the plasmon, is looked for only where the plasmon lies under 5 eV.", "At 633 nm, depending on the polarisation, it reflects 55% along a, 51% along b and 55% along c, a contrast of 4 points.", "The absorption of a small sphere of it in water has no strong, clear peak between 0.5 and 5 eV, but rises to 45 μm² per μm³ by 5 eV. The sphere's plasmon needs ε₁ near −3.5 and a small ε₂.", "From 3.41 eV to 5.70 eV, ε₁ is negative for one polarisation and positive for another, and that is the widest of several such stretches. But to count as hyperbolic it has to be larger in size than ε₂ in both, and no such range is 0.05 eV wide. Within that stretch it comes nearest at 5.44 eV, where ε is −1.0 + 8.6i along a, 1.7 + 8.9i along b and 1.7 + 9.6i along c."]}, "run_times": {"this_property": ["r²SCAN single point with independent-particle optics (16 atoms, 240 k-points, 60-point k-mesh for the optics, 201 bands, k·p interpolation between the k-points): 2.1 min on 4 vCPUs (AMD EPYC)."]}}